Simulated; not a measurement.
{"formula": "Mg2GeO4", "space_group": "Fd-3m", "property": "core-level shift in X-ray photoemission", "of": {"line": "O 1s", "reference": "IrO₂, in space group 136"}, "method": {"name": "r²SCAN without spin–orbit coupling, with a core electron taken out of one atom in a supercell of 112 atoms, and the valence electrons relaxed (ΔSCF). Our own script subtracts the reference crystal's result", "program": "VASP 6.6.1, with our DFT code and pydefect 0.10.1 for a charged supercell's images", "known_error": "In our tests on 16 lines of oxides with a gap, 11 shifts were 0.4 to 1.5 eV above the measured ones, by 1.1 on average, and the others, which were Ti's and those of the narrow-gap Bi₂O₂Se, were up to 0.8 below them."}, "notes": ["The hole leaves the supercell charged. The screening part includes a correction of +0.63 eV for its periodic images, with the electrons' permittivity of 3.2 that our DFT code gives in r²SCAN.", "Counted from the valence band's top, as the known error's measurements of such crystals are too, a shift tells as much of that top as of the atom's charge. Counted from the Fermi level, as most spectra are, the line would lie higher by up to that top's real distance from the conduction band. The top is r²SCAN's, whose error differs between kinds of state, so a small shift between two crystals with unlike tops may be the functional's.", "A positive shift is a higher binding energy than the reference's. The initial-state part is from the level's depth in the ground state, and the screening part is positive where the hole is screened less well than in the reference. Satellites, vibrations and surfaces are left out.", "The level's depth is from the crystal's own cell, and the screening part from two runs of the supercell with the same settings, with the hole and without. There the hole's atom is a species of its own, and the others may have softer PAW files.", "The reference was calculated at its measured structure.", "The remaining notes are on the crystal's structure and ground state.", "The measured crystal that matches it was made under high pressure, and may be only metastable at normal pressure.", "The gap in r²SCAN is typically 20 to 30% too narrow, by our tests."], "caution": "The crystal's structure or ground state is in some doubt; see the notes after the results.", "structure": {"origin_choice": 2, "cell": {"a": 8.248}, "sites": [["Mg", "16c", 0, 0, 0], ["Ge", "8b", 0.375, 0.375, 0.375], ["O", "32e", 0.2502, 0.2502, 0.2502]], "relaxed_in": "r²SCAN", "starting_structure": "a measured one from the Crystallography Open Database"}, "values": {"binding_energy_from_the_valence_band_top_eV": 528.48, "binding_energy_shift_eV": -1.52, "initial_state_part_eV": -3.91, "screening_part_eV": 2.4, "counted_from": "the valence band's top", "reference_counted_from": "the Fermi level"}, "ground_state": {"method": "r²SCAN", "program": "our DFT code", "energy_above_hull_meV_per_atom": 0, "magnetic_order": "none"}, "notes_on_the_results": {"notes": ["The remaining notes are on the crystal's structure and ground state.", "Learned potentials relaxed some other structures of this formula and put them higher, and DFT didn't calculate them, so one may still be lower."]}, "run_times": {"this_property": ["Our DFT code, r²SCAN DFPT permittivity and Born charges with their ground state (14 atoms, 4×4×4 k-mesh, 4×4×4 k-mesh for the field's response in a reduced basis): 2.2 min on 4 vCPUs (Intel Xeon).", "pydefect, image-charge correction: 2 s on 4 vCPUs (AMD EPYC).", "Its runs, timed or not, include those on its reference."]}}